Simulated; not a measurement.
{"formula": "Ba4GaGe3", "space_group": "Pmm2", "property": "phonon-limited electrical resistivity", "method": {"name": "An attempt at harmonic phonons and their coupling to each spin's electrons by linear response in PBEsol, without spin–orbit coupling", "program": "dft", "known_error": "It leaves out magnons and disorder of the spins, and in our tests it gave 0.24 to 0.79 times the measured resistivities of seven magnets that are ordered at 300 K, and Fe's current a polarisation of 21%, against 77% measured in a film (arXiv:2412.20531)."}, "notes": ["It's in PBEsol since we don't run r²SCAN's linear response on magnets."], "caution": "The crystal's structure or ground state is in some doubt; see the notes after the results.", "structure": {"cell": {"a": 4.342, "b": 5.049, "c": 12.304}, "sites": [["Ba", "1a", 0, 0, 0], ["Ba", "1b", 0, 0.5, 0.4893], ["Ba", "1c", 0.5, 0, 0.2679], ["Ba", "1d", 0.5, 0.5, 0.7711], ["Ga", "1a", 0, 0, 0.6917], ["Ge", "1b", 0, 0.5, 0.1958], ["Ge", "1c", 0.5, 0, 0.5674], ["Ge", "1d", 0.5, 0.5, 0.071]], "relaxed_in": "r²SCAN", "starting_structure": "a calculated one from the Alexandria database"}, "values": {"resistivity_300K_microohm_cm": null}, "ground_state": {"method": "r²SCAN", "program": "dft", "energy_above_hull_meV_per_atom": 21, "magnetic_order": "ferromagnetic", "kind_of_order_is_decided_in_this_method": false}, "notes_on_the_results": {"notes": ["No value is given. PBEsol loses its moments, so the response would be of another state than the ground state's. Either state may be the real one.", "The remaining notes are on the crystal's structure and ground state.", "The magnetic order is undecided, since no order with opposed spins was tried. DFT often gives a metal weak moments that the real one lacks, so this one's may not be real."]}, "run_times": {"this_property": ["PBEsol single point, 3 runs (8 atoms): from 22 s (40 k-points, spin-polarised) to 69 s (336 k-points, spin-polarised) on 4 vCPUs (Intel Xeon), summing to 2.0 min.", "PBEsol relaxation (8 atoms, 168 k-points, 6 steps): 42 s on 4 vCPUs (Intel Xeon).", "Together these used 11 vCPU-minutes."]}}